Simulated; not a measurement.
{"formula": "VWC", "space_group": "P3m1", "property": "electric field gradients and quadrupole couplings", "method": {"name": "r²SCAN", "program": "dft", "known_error": "In our tests on 74 crystals, 83 quadrupole couplings of various elements lay typically 10% from the measured ones, and within 25% four times in five, though small ones can be far off."}, "notes": ["The gradients are for atoms at rest. Vzz is the tensor's principal value of largest size. A coupling is the size of eQVzz/h, for the isotope's tabulated quadrupole moment Q (Stone, IAEA, INDC(NDS)-0833, 2021).", "Spin–orbit coupling is left out, which can move the gradients at and beside W. In our tests it moved some heavy elements' by next to nothing, and Bi's in Bi₂Se₃ by over half.", "We haven't compared a gradient at W with measurement, so the known error doesn't cover it."], "caution": "Some of these results are doubtful; see the notes after them.", "values": {"sites": {"V": {"Vzz_1e21_V_per_m2": -1.75, "asymmetry": 0.0, "Vzz_axis": "along c", "isotope": "51V", "quadrupole_coupling_size_MHz": 2.2, "highest_NQR_line_MHz": 0.472}, "W": {"Vzz_1e21_V_per_m2": -7.64, "asymmetry": 0.0}, "C": {"Vzz_1e21_V_per_m2": -0.01}}}, "structure": {"cell": {"a": 2.968, "c": 4.566}, "sites": [["V", "1a", 0, 0, 0], ["W", "1b", "1/3", "2/3", 0.4934], ["C", "1c", "2/3", "1/3", 0.7646]], "relaxed_in": "r²SCAN", "starting_structure": "a calculated one from the Alexandria database"}, "ground_state": {"method": "r²SCAN", "program": "dft", "energy_above_hull_meV_per_atom": 91, "magnetic_order": "none"}, "notes_on_the_results": {"notes": ["By Löwdin's projections, V's d orbitals hold 3.86 electrons, and dxy + dx²−y² − (dxz + dyz)/2 − dz² is −0.05, with z along the axis of Vzz. These counts move charge from anions to cations, so they compare only between sites with like neighbours, and to about 0.03 electron. A positive imbalance makes Vzz more positive, but uneven p orbitals, which aren't counted, often outweigh it.", "At W and C, a coarser mesh of k-points may change the gradient by up to a quarter, or by 0.04 × 10²¹ V/m² where it is small.", "At C the asymmetry comes out as 0.00. Only Vzz is given as a value, and it shows only that the gradient is near zero, since in a metal so small a one may be mostly the k-mesh's noise."]}, "run_times": {"this_property": ["r²SCAN single point with electric field gradients (3 atoms, 36,100 k-points): 28 s on 16 vCPUs (AMD EPYC).", "r²SCAN single point with electric field gradients (3 atoms, 12,150 k-points): 29 s on 4 vCPUs (AMD EPYC).", "r²SCAN single point (3 atoms, 7,260 k-points): 18 s on 4 vCPUs (AMD EPYC).", "Together these used 11 vCPU-minutes."]}}